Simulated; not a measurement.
{"formula": "CaNi6Ga6", "space_group": "Immm", "property": "electric field gradients and quadrupole couplings", "method": {"name": "r²SCAN", "program": "our DFT code", "known_error": "In our tests on 74 crystals, 83 quadrupole couplings of various elements lay typically 10% from the measured ones, and within 25% four times in five, though small ones can be far off."}, "notes": ["The gradients are for atoms at rest. Vzz is the tensor's principal value of largest size. A coupling is the size of eQVzz/h, for the isotope's tabulated quadrupole moment Q (Stone, IAEA, INDC(NDS)-0833, 2021). A site's number counts its element's sites in the structure's order."], "caution": "Some of these results are doubtful; see the notes after them.", "structure": {"cell": {"a": 4.972, "b": 8.172, "c": 8.588}, "sites": [["Ca", "2a", 0, 0, 0], ["Ni", "4h", 0, 0.2595, 0.5], ["Ni", "8k", 0.25, 0.25, 0.25], ["Ga", "4g", 0, 0.341, 0], ["Ga", "4i", 0, 0, 0.3449], ["Ga", "4j", 0.5, 0, 0.1851]], "relaxed_in": "r²SCAN", "starting_structure": "a calculated one from the Alexandria database"}, "values": {"sites": {"Ca": {"Vzz_1e21_V_per_m2": -1.4, "asymmetry": 0.17, "isotope": "43Ca", "quadrupole_coupling_size_MHz": 1.38, "highest_NQR_line_MHz": 0.296}, "Ni1": {"Vzz_1e21_V_per_m2": 1.8, "asymmetry": 0.77, "isotope": "61Ni", "quadrupole_coupling_size_MHz": 7.06, "highest_NQR_line_MHz": 3.87}, "Ni2": {"Vzz_1e21_V_per_m2": 1.8, "asymmetry": 0.83, "isotope": "61Ni", "quadrupole_coupling_size_MHz": 7.06, "highest_NQR_line_MHz": 3.91}, "Ga1": {"Vzz_1e21_V_per_m2": 1.0, "asymmetry": 0.08, "Vzz_axis": "along a", "isotope": "69Ga", "quadrupole_coupling_size_MHz": 4.15, "highest_NQR_line_MHz": 2.08}, "Ga2": {"Vzz_1e21_V_per_m2": -9.47, "asymmetry": 0.67, "Vzz_axis": "along b", "isotope": "69Ga", "quadrupole_coupling_size_MHz": 39.2, "highest_NQR_line_MHz": 21.0}, "Ga3": {"Vzz_1e21_V_per_m2": -10.4, "asymmetry": 0.6, "Vzz_axis": "along b", "isotope": "69Ga", "quadrupole_coupling_size_MHz": 42.8, "highest_NQR_line_MHz": 22.7}}}, "ground_state": {"method": "r²SCAN", "program": "our DFT code", "energy_above_hull_meV_per_atom": 22, "magnetic_order": "none"}, "notes_on_the_results": {"notes": ["At Ga1, a coarser mesh of k-points changes the gradient by 5%.", "By Löwdin's projections, Ga1's p orbital along the axis of Vzz holds 0.76 electrons, and the two across it 0.77 each on average; Ga2's p orbital along the axis of Vzz holds 0.95 electrons, and the two across it 0.69 each on average; Ga3's p orbital along the axis of Vzz holds 0.97 electrons, and the two across it 0.73 each on average. These counts move charge from anions to cations, so they compare only between sites with like neighbours, and to about 0.03 electron. In our tests such counts followed large changes of a gradient, but not always those of about 10%.", "The gradient at Ni1 and Ni2 is less sure than the known error says. In our repeats of gradients over 0.3 × 10²¹ V/m² that passed our other checks, our DFT code's and VASP's sizes differed by over a quarter at 17 of 48 sites of Ni and 12 of 44 of Ir, against 4% of all others.", "At Ca, Ni1 and Ni2, a coarser mesh of k-points may change the gradient by up to a quarter, or by 0.04 × 10²¹ V/m² where it is small.", "Where the asymmetry is near 1, Vzz's sign and axis say little."]}, "run_times": {"this_property": ["Our DFT code, r²SCAN single point with electric field gradients, 2 runs (13 atoms): 14 s (540 k-points) and 25 s (1,215 k-points) on 16 vCPUs (AMD EPYC).", "Our DFT code, r²SCAN single point (13 atoms, 540 k-points): 20 s on 16 vCPUs (AMD EPYC).", "Together these used 16 vCPU-minutes."]}}